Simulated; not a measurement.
{"formula": "Mg7Ag2Zn2", "space_group": "Imm2", "property": "optical response and colour of a metal", "method": {"name": "r²SCAN", "program": "dft", "known_error": "In our tests on 21 metals, its reflectance near 633 nm missed the measured one by 4 percentage points in the median, but by 19 to 28 in copper, TiN and AuAl₂, and in an earlier test by 38 in VN."}, "notes": ["The spectrum is that of independent particles, without local fields or spin–orbit coupling. The free electrons' damping isn't calculated, but taken as 0.1 eV. The transitions between bands are smeared by 0.1 eV, and their lifetimes, which would smooth peaks and dips, are left out.", "A reflectance is a flat surface's at normal incidence, and the colour is that of its mirror reflection in daylight. They and ε are means over polarisations. The film is free-standing and has that mean ε, and the sunlight is AM1.5G. The sphere is far smaller than the wavelength, and a value for a range is a mean over photon energy.", "The lowest plasmon is taken as the first energy at which ε₁ rises through zero with an ε₂ under 2, or under 5 if that zero is sharp. The strongest peak of energy loss can lie far higher. Over 8 eV ε₁ often grazes zero, so the plasmon can be many eV wide, and another zero could have counted. Its energy hasn't been tested against measurement."], "structure": {"cell": {"a": 3.127, "b": 15.407, "c": 9.081}, "sites": [["Mg", "2a", 0, 0, 0], ["Mg", "4d", 0, 0.1006, 0.4506], ["Mg", "4d", 0, 0.3305, 0.6641], ["Mg", "4d", 0, 0.3521, 0.256], ["Ag", "4d", 0, 0.2485, 0.9515], ["Zn", "2a", 0, 0, 0.7009], ["Zn", "2b", 0, 0.5, 0.7557]], "relaxed_in": "r²SCAN", "starting_structure": "a calculated one from the Alexandria database"}, "values": {"unscreened_plasma_energy_of_free_electrons_eV": 6.32, "least_unscreened_plasma_energy_over_polarisations_eV": 6.22, "polarisation_of_plasmon_and_onset": "none, as they are those of the mean ε", "lowest_plasmon_eV": 10.23, "interband_onset_eV": null, "reflectance_percent": {"450 nm": 85, "550 nm": 86, "633 nm": 84, "650 nm": 84}, "permittivity_at_633_nm": {"ε1": -28, "ε2": 16}, "interband_ε2": {"0.5 eV": 142, "0.75 eV": 86, "1 eV": 49, "1.25 eV": 33, "1.5 eV": 28, "2 eV": 15, "3 eV": 4.2, "5 eV": 1.1}, "plasmonic_quality_−ε1/ε2_at_633_nm": 1.7, "colour_CIELAB": {"L*": 94, "a*": -1, "b*": 0, "C*": 1}, "sunlight_absorbed_by_an_opaque_piece_percent": 15, "daylight_through_a_10_nm_film_percent": 22, "width_of_hyperbolic_range_eV": 0.0, "absorption_of_a_small_sphere_in_water_um2_per_um3": {"400 to 700 nm": 7.6, "700 to 1350 nm": 1.9}, "mean_interband_ε2_from_800_to_2500_nm": 62}, "ground_state": {"method": "r²SCAN", "program": "dft", "energy_above_hull_meV_per_atom": 86, "magnetic_order": "none"}, "notes_on_the_results": {"notes": ["The free electrons' plasma energy is 6.32 eV (6.2 along a, 6.3 along b and 6.4 along c). With the transitions between bands, the lowest plasmon lies at 10.23 eV, where the mean ε₁ rises through zero and ε₂, with the free electrons' part, is 0.53.", "The mean ε₂ of the transitions between bands is already over 1 at 0.3 eV, the lowest energy that is looked at, so no onset is given. A clear window, in which it stays under 1 just above the plasmon, is looked for only where the plasmon lies under 5 eV.", "At 633 nm, depending on the polarisation, it reflects 88% along a, 81% along b and 83% along c, a contrast of 7 points.", "The absorption of a small sphere of it in water has no strong, clear peak between 0.5 and 5 eV, but rises to 462 μm² per μm³ by 5 eV. The sphere's plasmon needs ε₁ near −3.5 and a small ε₂."]}, "run_times": {"this_property": ["r²SCAN single point with independent-particle optics (11 atoms, 320 k-points, 160-point k-mesh for the optics, 132 bands, k·p interpolation between the k-points): 3.2 min on 4 vCPUs (Intel Xeon)."]}}